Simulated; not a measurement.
{"formula": "Y2Fe5Si4", "space_group": "Fmmm", "property": "magnetic ground state among collinear orders", "method": {"name": "r²SCAN", "program": "dft", "known_error": "On metals of V to Ni other than oxides and halides in our tests, it told rightly whether a magnet has a net moment or is an antiferromagnet in 82 of 96, made strong magnets' net moments 14% too large on average, and gave moments to 13 of 22 that have no magnetic order. Its competing phases and elements may have used any of our builds. Put on one zero, their energies agreed within 0.13 meV per atom in nine of ten, but about one magnetic run in fifty ended in another state."}, "notes": ["The moments are spins alone, and a site's is that within a sphere whose radius is about 0.4 of its atom's shortest bond.", "A label such as Fe1 counts that element's sites, in the structure's order.", "The polarisation is averaged over about 0.1 eV.", "Moments that are too large can reverse the polarisation's sign, as they do in iron.", "r²SCAN puts the magnetic metals Cr, Fe and Co too low in energy beside many of their compounds, so one that has been made can seem unstable, most of all where that element is among its competing phases.", "In our tests r²SCAN made most magnetic metals' net moments too large, a few by over half. A weak moment can be several times too large, and even a large one may not be real."], "caution": "Some of these results are doubtful; see the notes after them.", "structure": {"cell": {"a": 5.356, "b": 9.269, "c": 13.567}, "sites": [["Y", "8i", 0, 0, 0.3624], ["Fe", "4a", 0, 0, 0], ["Fe", "8e", 0.25, 0.25, 0], ["Fe", "8f", 0.25, 0.25, 0.25], ["Si", "16m", 0, 0.1475, 0.1338]], "relaxed_in": "r²SCAN", "starting_structure": "a calculated one from the Alexandria database"}, "values": {"magnetic_order": "ferrimagnetic", "kind_of_order_is_decided_in_this_method": true, "net_moment_μB_per_formula_unit": 2.49, "magnetisation_T": 0.17, "site_moments_μB": {"Y": -0.08, "Fe1": 1.89, "Fe2": 2.59, "Fe3": -1.94}, "spin_polarisation_at_fermi_level_percent": 10, "list_of_orders": [{"order": "the ground state's order (spins opposed in none of the Fe1–Fe2 pairs at 2.68 Å, none of the Fe2–Fe2 pairs at 2.68 Å and all of the Fe2–Fe3 pairs at 3.39 Å)", "energy_meV_per_magnetic_atom": -22}, {"order": "parallel spins", "energy_meV_per_magnetic_atom": 0}, {"order": "spins opposed in all of the Fe2–Fe2 pairs at 2.68 Å and half of the Fe2–Fe3 pairs at 3.39 Å (1.7 to 2.5 μB on only 4/5 of the Fe)", "energy_meV_per_magnetic_atom": 65}]}, "ground_state": {"method": "r²SCAN", "program": "dft", "energy_above_hull_meV_per_atom": 117}, "notes_on_the_results": {"notes": ["By their coarse meshes of k-points, the list's energies can be several meV off.", "Spins are parallel out to 2.68 Å, and opposed in all of the Fe2–Fe3 pairs at 3.39 Å and in all of the Fe1–Fe3 pairs at 4.32 Å.", "This is the lowest state found from 32 collinear starts. The list's distances and energies, per Fe, are from rougher runs with fewer k-points, on one structure close to the final one. With the two compared states relaxed and with the full k-points, this state lies 13.7 meV per Fe below parallel spins. The list leaves out further states, from +165 up."]}}